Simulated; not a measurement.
{"formula": "Zr5Ti2In5", "space_group": "C2/m", "property": "Bader charges", "method": {"name": "r²SCAN, with Bader's analysis of the density", "program": "our DFT code", "known_error": "In our tests on over 100 crystals, our DFT code's and VASP's mean charges of an element differed by 0.01 e in the median, and by about 0.3 e at most, in perchlorates, where our DFT code's match a calculation with all the electrons."}, "notes": ["Sites are numbered by element in the order of the structure's list, and are given only where an element's atoms differ by 0.05 e or more.", "A Bader charge is not an oxidation state: in a salt it's usually smaller, and in an alloy it also counts how the atoms share the space.", "Our own script averages the atoms' charges, and gives any maximum of the density on a bond between two like atoms of a non-metal or metalloid to those atoms.", "Electrons between the atoms, as in an electride, count as an atom's unless the density has a maximum there.", "The remaining notes are on the crystal's structure and ground state.", "r²SCAN can give a metal moments that are too large, or that the real one lacks, and can choose the wrong order."], "caution": "The crystal's structure or ground state is in some doubt; see the notes after the results.", "values": {"mean_charges_e": {"Zr": 0.74, "Ti": 0.59, "In": -0.97}, "charges_of_unlike_sites_e": {"Zr1": 0.9, "Zr2": 0.79, "Zr3": 0.61, "In1": -1.02, "In2": -0.83, "In3": -1.1}, "mean_basin_volumes_Å3": {"Zr": 19.3, "Ti": 16.0, "In": 26.0}}, "structure": {"cell": {"a": 15.265, "b": 3.372, "c": 11.413, "beta": 118.37}, "sites": [["Zr", "2a", 0, 0, 0], ["Zr", "4i", 0.0708, 0, 0.754], ["Zr", "4i", 0.2638, 0, 0.255], ["Ti", "4i", 0.1718, 0, 0.5065], ["In", "2d", 0, 0.5, 0.5], ["In", "4i", 0.3288, 0, -0.0035], ["In", "4i", 0.3949, 0, 0.7323]], "relaxed_in": "r²SCAN", "starting_structure": "a calculated one from the Alexandria database"}, "ground_state": {"method": "r²SCAN", "program": "our DFT code", "energy_above_hull_meV_per_atom": 74, "magnetic_order": "antiferromagnetic"}, "notes_on_the_results": {"notes": ["The remaining notes are on the crystal's structure and ground state.", "In its magnetic order, a distortion strains the crystal by up to 0.2% and shifts atoms by up to 0.03 Å, which is averaged out in the structure that is given."]}, "run_times": {"this_property": ["Our DFT code, r²SCAN single point with Bader charges (24 atoms, 192 k-points, spin-polarised): 2.3 min on 16 vCPUs (AMD EPYC)."]}}